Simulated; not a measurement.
{"formula": "Cs2HgSnCl6", "space_group": "Fm-3m", "property": "electric field gradients and quadrupole couplings", "method": {"name": "r²SCAN+rVV10", "program": "dft", "known_error": "In our tests on 74 crystals, 83 quadrupole couplings of various elements lay typically 10% from the measured ones, and within 25% four times in five, though small ones can be far off."}, "notes": ["The gradients are for atoms at rest. Vzz is the tensor's principal value of largest size. A coupling is the size of eQVzz/h, for the isotope's tabulated quadrupole moment Q (Stone, IAEA, INDC(NDS)-0833, 2021).", "Spin–orbit coupling is left out, which can move the gradients at and beside Hg and Sn. In our tests it moved some heavy elements' by next to nothing, and Bi's in Bi₂Se₃ by over half."], "caution": "The crystal's structure or ground state is in some doubt; see the notes after the results.", "structure": {"cell": {"a": 10.781}, "sites": [["Cs", "8c", 0.25, 0.25, 0.25], ["Hg", "4a", 0, 0, 0], ["Sn", "4b", 0.5, 0.5, 0.5], ["Cl", "24e", 0.2466, 0, 0]], "relaxed_in": "r²SCAN+rVV10", "starting_structure": "a calculated one from the Alexandria database"}, "values": {"sites": {"Cs": {"Vzz_1e21_V_per_m2": 0.0}, "Hg": {"Vzz_1e21_V_per_m2": 0.0}, "Sn": {"Vzz_1e21_V_per_m2": 0.0}, "Cl": {"Vzz_1e21_V_per_m2": 13.2, "asymmetry": 0.0, "Vzz_axis": "along ⟨100⟩ (along its bonds to Hg and Sn)", "isotope": "35Cl", "quadrupole_coupling_size_MHz": 26.0, "highest_NQR_line_MHz": 13.0}}}, "ground_state": {"method": "r²SCAN+rVV10", "program": "dft", "energy_above_hull_meV_per_atom": 88, "magnetic_order": "none"}, "notes_on_the_results": {"notes": ["Among the atoms of Cl, Vzz lies along 3 different directions.", "By Löwdin's projections, Cl's p orbital along the axis of Vzz holds 1.71 electrons, and the two across it 1.90 each on average. These counts move charge from anions to cations, so they compare only between sites with like neighbours, and to about 0.03 electron. In our tests an imbalance of under 0.2 electron followed the gradient poorly.", "The remaining notes are on the crystal's structure and ground state.", "At its size, the gap in r²SCAN+rVV10 is typically 20 to 40% too narrow, by our tests, and can be under half the real one."]}, "run_times": {"this_property": ["r²SCAN+rVV10 single point with electric field gradients (10 atoms, 5×5×5 k-mesh): 13 s on 4 vCPUs (Intel Xeon).", "r²SCAN+rVV10 single point (10 atoms, 5×5×5 k-mesh): 17 s on 4 vCPUs (Intel Xeon).", "Together these used 2.0 vCPU-minutes."]}}